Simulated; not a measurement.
{"formula": "C11H8F7N2O3PS", "space_group": "Pc", "property": "spin–orbit splittings at the band edges", "method": {"name": "r²SCAN with spin–orbit coupling", "program": "dft", "known_error": "In our tests on 11 semiconductors with no atom heavier than tellurium, r²SCAN's split-off energies were typically 5% under the measured ones (in Carrier and Wei, arXiv:cond-mat/0403409), while its gaps are usually too narrow, and its spin splittings have had only one test against measurement (Sakano et al., arXiv:1205.3005)."}, "notes": ["The bands, and so the gap, were made self-consistent with spin–orbit coupling, with no atom moved.", "Coordinates of k are in the reciprocal axes of the conventional cell.", "The remaining notes are on the crystal's structure and ground state.", "In a crystal of molecules, the gap in r²SCAN+rVV10 was typically 35 to 45% narrower than by G₀W₀ in our tests."], "values": {"r²SCAN_gap_without_the_coupling_eV": 2.91, "r²SCAN_gap_with_the_coupling_eV": 2.91, "valence_top_at": "zone-boundary point k = (0, 0.5, 0)", "conduction_bottom_at": "zone-boundary point k = (0, 0.5, 0)", "valence_spin_splitting_meV": 0, "valence_spin_splitting_coefficient_α_eV_Å": "under 0.05", "conduction_spin_splitting_meV": 0, "conduction_spin_splitting_coefficient_α_eV_Å": "under 0.05"}, "structure": {"cell": {"a": 8.552, "b": 7.713, "c": 11.219, "beta": 113.69}, "sites": [["C", "2a", 0, 0.0118, 0], ["C", "2a", 0.0019, 0.1647, 0.9369], ["C", "2a", 0.0915, 0.4448, 0.9126], ["C", "2a", 0.1996, 0.4156, 0.4557], ["C", "2a", 0.2367, 0.3017, 0.1156], ["C", "2a", 0.3309, 0.4196, 0.5792], ["C", "2a", 0.3477, 0.4389, 0.1601], ["C", "2a", 0.5096, 0.1809, 0.9121], ["C", "2a", 0.7831, 0.0871, 0.2976], ["C", "2a", 0.7919, 0.0701, 0.7418], ["C", "2a", 0.8859, 0.1152, 0.4278], ["H", "2a", 0.0836, -0.0096, 0.101], ["H", "2a", 0.1827, 0.3062, 0.3915], ["H", "2a", 0.2437, 0.1875, 0.1733], ["H", "2a", 0.4187, 0.3119, 0.6101], ["H", "2a", 0.447, 0.4313, 0.2574], ["H", "2a", 0.6935, 0.1838, 0.2398], ["H", "2a", 0.7117, 0.1028, 0.6422], ["H", "2a", 0.8775, 0.2361, 0.4738], ["P", "2a", 0.9151, 0.42, 0.7508], ["O", "2a", 0.2273, -0.0022, 0.3167], ["O", "2a", 0.3924, -0.0012, 0.5525], ["O", "2a", 0.4979, 0.1562, 0.4101], ["N", "2a", 0.1133, 0.3071, 0.9931], ["N", "2a", 0.8985, 0.1943, 0.8126], ["S", "2a", 0.3939, 0.0156, 0.424], ["F", "2a", 0.0455, 0.341, 0.6924], ["F", "2a", 0.4284, 0.3247, 0.9225], ["F", "2a", 0.5242, 0.1869, 0.7982], ["F", "2a", 0.6674, 0.1845, 0.0069], ["F", "2a", 0.7584, 0.3774, 0.6175], ["F", "2a", 0.7817, 0.486, 0.8117], ["F", "2a", 0.9377, 0.3888, 0.2056]], "relaxed_in": "r²SCAN+rVV10", "starting_structure": "a measured one from the Crystallography Open Database"}, "ground_state": {"method": "r²SCAN+rVV10", "program": "dft", "energy_above_hull_meV_per_atom": 275, "magnetic_order": "none"}, "notes_on_the_results": {"notes": ["Without the coupling, neither edge is a threefold level that lies clear of the other bands, so no split-off energy is given.", "Spins at the valence edge: the band's two branches lie within 1 meV of each other. Near the zone-boundary point k = (0, 0.5, 0) they have no splitting that is linear in k, or one with a coefficient under 0.05 eV Å.", "Spins at the conduction edge: the band's two branches lie within 1 meV of each other. Near the zone-boundary point k = (0, 0.5, 0) they have no splitting that is linear in k, or one with a coefficient under 0.05 eV Å.", "The remaining notes are on the crystal's structure and ground state.", "Its volume ends 5% smaller than in the measured structure from which it began. The calculation leaves out thermal and zero-point expansion."]}, "run_times": {"this_property": ["r²SCAN single point, 2 runs (66 atoms): 21 s (18 k-points) and 30 s (72 k-points) on 16 vCPUs (Intel Xeon).", "r²SCAN single point with band energies, 2 runs (66 atoms, 18 k-points): 20 s (bands at 5 k-points) and 49 s (bands at 46 k-points) on 16 vCPUs (Intel Xeon).", "r²SCAN+SOC single point with band energies (66 atoms, 18 k-points, with a search for the band edges over many further k-points): 4.7 min on 16 vCPUs (Intel Xeon).", "Together these used 1.8 vCPU-hours."]}}